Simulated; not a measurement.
{"formula": "TiGe2O6", "space_group": "C2/c", "property": "surface energy and band edges", "of": {"face": "(1 0 0)", "termination": "half a plane of O, with Ge at 0.66 Å, half a plane of O at 2.10 Å and O at 2.42 Å beneath it as cut"}, "method": {"name": "r²SCAN on a slab, with HSE06 for the band edges that are marked so", "program": "dft", "known_error": "In our tests on ten faces, ionisation energies were on average 0.4 eV off in HSE06 and 0.8 in r²SCAN, and up to 1.1 and 1.7 too low (MgO), and seven faces' affinities 0.3 and 0.4 eV off on average, and up to 0.9 and 1.2; the surface energy is untested."}, "notes": ["The cut isn't flat, but goes round some atoms.", "The cut breaks 8.1 Ge–O (1.74 Å) bonds per nm², for the two new faces together.", "The slab is bare and stoichiometric. A learned potential (PET-OMat) chose its cut and starting positions, from which r²SCAN relaxed it, with its middle held. A reconstruction may have been missed.", "The remaining notes are on the crystal's structure and ground state.", "In a wide-gap oxide of Ti, V, Nb, Ta, Mo or W, the gap in r²SCAN is typically 0 to 15% below the measured edge of absorption, by our tests."], "caution": "Some of these results are doubtful; see the notes after them.", "values": {"surface_energy_J_per_m2": 0.71, "ionisation_energy_eV": 8.34, "electron_affinity_eV": 4.53, "ionisation_energy_hse06_eV": 9.22, "electron_affinity_hse06_eV": 4.09, "gap_at_face_eV": 3.81, "tensile_surface_stress_averaged_over_directions_N_per_m": -0.7, "outer_atoms_move_out_from_slab_middle_A": {"O": 0.0}}, "structure": {"cell": {"a": 9.968, "b": 8.89, "c": 5.554, "beta": 109.84}, "sites": [["Ti", "4e", 0, 0.1019, 0.25], ["Ge", "8f", 0.2049, 0.4139, 0.2571], ["O", "8f", 0.1075, 0.0681, 0.6252], ["O", "8f", 0.1346, 0.4768, 0.9442], ["O", "8f", 0.1418, 0.23, 0.2448]], "relaxed_in": "r²SCAN", "starting_structure": "a calculated one from the Alexandria database", "slab": {"atoms": 90, "thickness_A": 23.4, "surface_cell": {"a": 5.55, "b": 8.89, "gamma": 90.0}}}, "ground_state": {"method": "r²SCAN", "program": "dft", "energy_above_hull_meV_per_atom": 51, "magnetic_order": "none"}, "notes_on_the_results": {"notes": ["Relaxing forms new Ge–O bonds of 1.76 Å in place of severed ones.", "It moves Ge atoms by up to 1.2 Å, so the values are of a face that has rearranged, and may no longer end as it was cut.", "Another cut of this face gives 0.6 J/m², as the mean of its two sides."]}, "run_times": {"this_property": ["The learned potential PET-OMat, first guess at the structure, which DFT may not use (18 atoms): 7 s on 4 vCPUs (Intel Xeon).", "The learned potential PET-OMat, screening and relaxations of candidate slabs, 4 runs: from 3.3 min (at most 128 atoms, 1 face) to 10 min (at most 128 atoms, 13 faces) on 16 vCPUs (AMD EPYC), summing to 23 min.", "r²SCAN relaxation in a fixed cell, 8 runs (cell with vacuum): from 12 s (54 atoms, 9 k-points, 6 steps) to 61 s (90 atoms, 9 k-points, 8 steps) on 16 vCPUs, summing to 3.7 min.", "r²SCAN single point, 12 runs (cell with vacuum): from 8 s (36 atoms, 12 k-points) to 30 s (90 atoms, 12 k-points) on 16 vCPUs, summing to 3.3 min.", "r²SCAN single point, 4 runs: from 10 s (18 atoms, 48 k-points) to 14 s (18 atoms, 72 k-points) on 4 vCPUs, summing to 45 s.", "r²SCAN single point with band energies, 4 runs (cell with vacuum): from 47 s (54 atoms, 12 k-points, bands at 29 k-points) to 88 s (90 atoms, 12 k-points, bands at 22 k-points) on 16 vCPUs, summing to 4.4 min.", "r²SCAN single point with band energies, 2 runs (18 atoms, bands at 1 k-point): 5 s (30 k-points) and 5 s (36 k-points) on 4 vCPUs (AMD EPYC).", "HSE06 single point with band energies (18 atoms, 30 k-points, bands at 3 k-points): 22 s on 16 vCPUs (Intel Xeon).", "HSE06 single point, 4 runs (cell with vacuum): from 30 s (54 atoms, 4 k-points) to 51 s (54 atoms, 6 k-points) on 16 vCPUs, summing to 2.7 min.", "Together these used 10 vCPU-hours.", "These runs were for 4 cuts of its faces together."]}}